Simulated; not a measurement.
{"series": "decomposition of an adsorbed fragment, as the site changes (reaction: SiH₂* → SiH* + H*; crystal: Si; face: (001)-2×1; cover of the other sites: none; a guest atom: with one C atom just under the site)", "what_changes": "the site", "about": "These values are gathered from the members' own records, and the series may have further members that aren't given here. A pair of members is compared in the methods that have both. The methods disagree on it if two put it in opposite orders, each by more than any stated margin, and it's otherwise too close to tell if one is within that margin. Signs are counted likewise. A percentage is null where the mean size is within the margin. Agreement between methods doesn't show that they're right.", "quantities": [{"quantity": "the reaction energy, in eV", "methods_and_checks": ["Plane-wave PAW DFT on slabs in the DFT code, with no zero-point terms. A learned potential proposed the structures, r²SCAN+rVV10 converged them, and any other method is a single point on those. This sort of step missed our check against measurements. Against a barrier that we estimated from the measured lifetime of SiH₃ on Si(001) and an assumed prefactor, with zero-point terms added and the lowest of our mechanisms, r²SCAN+rVV10 was 0.34 eV too low (36% of its size). On the same structures the error was 0.34 eV (37%) in HSE06-D3(BJ), 0.53 eV (56%) in rev-vdW-DF2, 0.40 eV (43%) in RPBE. RPBE has no dispersion term, so can put a state that dispersion binds, as it does a large adsorbed molecule, far too high. The methods' agreement is therefore also counted without it."], "members": [{"member": "bridging neighbouring atoms of two dimers in one row (Si and Si)", "note": "Its own record lists a doubt.", "r²SCAN+rVV10": -0.59, "HSE06-D3(BJ)": -0.57, "rev-vdW-DF2": -0.75, "RPBE": -0.67}, {"member": "bridging the two atoms of one dimer (Si and Si)", "r²SCAN+rVV10": -0.51, "HSE06-D3(BJ)": -0.48, "rev-vdW-DF2": -0.46, "RPBE": -0.42}], "agreement": {"margin": 0.03, "all methods but RPBE": {"on_each_member's_sign": {"agree": 2, "disagree": 0}, "on_each_pair's_order": {"agree": 1, "disagree": 0}}, "all methods": {"on_each_member's_sign": {"agree": 2, "disagree": 0}, "on_each_pair's_order": {"agree": 1, "disagree": 0}}, "HSE06-D3(BJ) against r²SCAN+rVV10": {"on_each_member's_sign": {"agree": 2, "disagree": 0}, "on_each_pair's_order": {"agree": 1, "disagree": 0}, "mean_difference": 0.025, "mean_absolute_difference_as_percent_of_the_mean_size": 4.5, "mean_absolute_difference_in_changes_between_members_as_percent_of_their_mean_size": 12.5}, "rev-vdW-DF2 against r²SCAN+rVV10": {"on_each_member's_sign": {"agree": 2, "disagree": 0}, "on_each_pair's_order": {"agree": 1, "disagree": 0}, "mean_difference": -0.055, "mean_absolute_difference_as_percent_of_the_mean_size": 19.1, "mean_absolute_difference_in_changes_between_members_as_percent_of_their_mean_size": 262.5}, "RPBE against r²SCAN+rVV10": {"on_each_member's_sign": {"agree": 2, "disagree": 0}, "on_each_pair's_order": {"agree": 1, "disagree": 0}, "mean_difference": 0.005, "mean_absolute_difference_as_percent_of_the_mean_size": 15.5, "mean_absolute_difference_in_changes_between_members_as_percent_of_their_mean_size": 212.5}}}]}